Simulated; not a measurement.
{"formula": "MgZn3S4", "space_group": "P-43m", "property": "point defect", "of": {"defect": "F on S's site"}, "method": {"name": "HSE06 supercell at one k-point, with the atoms held where r²SCAN left them after a search in PBEsol, and corrected for its size", "program": "VASP 6.6.1, with our DFT code for the band gap and the permittivities, and pydefect 0.10.1 for the correction", "known_error": "Twenty donors' levels were 0.13 eV from measured ones on average, but the eight deeper than 0.1 eV were 0.3 off and the worst 1.2."}, "notes": ["Only the nearest neighbours are listed, so longer bonds may be left out.", "The remaining notes are on the crystal's structure and ground state.", "The gap in r²SCAN is typically 20 to 30% too narrow, by our tests."], "caution": "Some of these results are doubtful; see the notes after them.", "values": {"host_band_gap_eV": 3.57, "stable_charges": [1, -1], "transition_levels": [{"charges": "+1/-1", "above_valence_band_eV": 2.86, "below_conduction_band_eV": 0.71}]}, "structure": {"cell": {"a": 5.458}, "sites": [["Mg", "1a", 0, 0, 0], ["Zn", "3c", 0, 0.5, 0.5], ["S", "4e", 0.2562, 0.2562, 0.2562]], "relaxed_in": "r²SCAN", "starting_structure": "a calculated one from the Materials Project"}, "ground_state": {"method": "r²SCAN", "program": "our DFT code", "energy_above_hull_meV_per_atom": 19, "magnetic_order": "none"}, "notes_on_the_results": {"notes": ["Charges from +1 to −1 were calculated, in a supercell of 48 atoms whose images lie 9.5 Å apart. There, at one mean-value k-point, away from Γ, VASP relaxed 13 defect structures with PBEsol, and then, with r²SCAN, the best at each charge that the defect held. A relaxation stops, often at its first step in the second functional, once it is predicted to gain under 4 meV more in the first or 8 meV in the second, and that gain is counted. One that runs out of steps may have up to 50 meV left. The size correction (after Kumagai and Oba) uses a static permittivity of 8.0.", "VASP then ran HSE06 on four of the defect's structures and on the perfect cell, with the atoms held. Those are the states that were stable in r²SCAN or might become so, and the hybrid hasn't tested any other charge. The valence-band top is the perfect cell's highest level, moved by r²SCAN's step from its k-point to the true top, and the gap of 3.6 eV is HSE06's by our DFT code.", "As the Fermi level rises through the gap, the defect's charge goes from +1 to −1. (+1/−1) lies 2.86 eV above the valence-band top and 0.71 eV below the conduction-band bottom. It takes more than one electron at once (negative U), and there the charge 0 lies 0.40 eV higher.", "Counting from the valence-band top, the study from r²SCAN's energies, in the same gap, has (+1/−1) at 2.78 eV.", "At a charge of +1, it has 1 Mg at 1.89 Å and 1 Zn at 2.09 Å, where S had 3 Zn at 2.34 Å and 1 Mg at 2.42 Å (of which 2 Zn are now 3.21 Å away), and lies 0.6 Å off the site. At a charge of −1, it has 1 Mg at 1.86 Å and 1 Zn at 1.98 Å, where S had 3 Zn at 2.34 Å and 1 Mg at 2.42 Å (of which 2 Zn are now 2.94 to 3.00 Å away), and lies 1.3 Å off the site, and 2 Zn atoms have moved 0.7 Å towards the defect's site.", "HSE06 often makes so wide a gap too narrow, by a few tenths of an eV or, in the widest, by over 2 eV, so levels may lie further from one edge or both than is given, and one just inside the true gap may be missed."]}, "run_times": {"this_property": ["Our DFT code, r²SCAN single point (8 atoms, 54 k-points): 6 s on 4 vCPUs (AMD EPYC).", "Our DFT code, HSE06 single point with band energies (8 atoms, 54 k-points, bands at 1 k-point): 13 s on 16 vCPUs (AMD EPYC).", "Our DFT code, r²SCAN single point with band energies (8 atoms, 108 k-points, bands at 4 k-points): 4 s on 4 vCPUs (AMD EPYC).", "Our DFT code, r²SCAN DFPT Γ-point phonons, permittivity and Born charges with their ground state (8 atoms, 5×5×5 k-mesh, further k-points of its own for the field's response): 27 s on 16 vCPUs (Intel Xeon).", "pydefect, finite-size charge corrections, 19 runs: 2 to 3 s each on 4 vCPUs (Intel Xeon), summing to 44 s.", "Its runs, timed or not, include those on the perfect crystal, and the semilocal search for the defect's structures."]}}